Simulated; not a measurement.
{"material": "amorphous Sb₃₀P₈Te₆₂", "family": "selector and phase-change alloys", "design": {"base": "Te", "second": "P", "second_percent": 8, "third": "Sb", "third_percent": 30, "fourth": null, "fourth_percent": 0}, "nominal_atomic_percent": {"P": 8.0, "Sb": 30.0, "Te": 62.0}, "method": "One cell of this glass, which learned potentials quenched from the melt and DFT then relaxed. One cell's values scatter about the glass's. The melts were cooled under a load, which was chosen to bring six trial glasses near their measured densities. So fast a quench leaves more disorder than a real glass has, and the composition may really crystallise or unmix. VASP then calculated the cells in r²SCAN+rVV10 at one k-point, without spin. A cell counts as relaxed if no force is over 0.15 eV/Å. A learned potential proposes how the ions follow a strain or a field, and directions in which it slides are pinned. That can leave one cell's modulus a fifth too high. The moduli are Voigt's averages, an upper bound. Neighbours are counted within 0.4 Å of the sum of their covalent radii but not across four-membered rings, and their means are over the atoms. The mean bond length averages each kind of bond's median. The formation energy is from the elements' crystals and molecules, whose runs had their own cutoff and k-meshes, with no correction. The electrons' responses are plain r²SCAN's. The spectrum is of independent electrons on a finer mesh, with the empty bands raised by HSE06's shift. Tauc's line is fitted where α is 100,000 to 400,000 per cm. The index is at 1550 nm, from that spectrum alone. The index leaves out the defects' absorption, below the Tauc gap or under 0.25 eV in r²SCAN. A nearly gapless cell's index can be a fifth from the others'.", "check_against_measurements": {"summary": "Against measurements on chalcogenide films and glasses, this method's mean error, and its root-mean-square error in a change, were: density 3% low and 4% (32 cases, and 1 with no value); Young's modulus 14% low and 20% (32 cases); index 7% high and 11% (18 cases); dielectric constant κ 4% high and 24% (8 cases, and 2 with no value); Tauc gap 22% low and 29% (27 cases). Over amorphous materials of all sorts, they were 1% high and 2% for 50 bond lengths, and 1% high and 13% for 53 coordination numbers. Between like materials the Tauc gap did no better than predicting no change. There were too few cases to judge dielectric constant κ. No formation energy or thermal conductivity was compared.", "properties": {"density": {"bar": "met", "least_change_taken_as_resolved": "10%"}, "Young's modulus": {"bar": "missed, with an error in a change of 20%, against a bar of 13% and 44% for predicting no change", "least_change_taken_as_resolved": "22%"}, "refractive index": {"bar": "missed, with an error in a change of 11%, against a bar of 3.5% and 22% for predicting no change", "least_change_taken_as_resolved": "13%"}, "mean bond length": {"bar": "missed, with an error in a change of 2.7% among films, against a bar of 2% and 22% for predicting no change", "least_change_taken_as_resolved": "4%"}, "mean coordination number": {"bar": "missed, with an error in a change of 13% (15% among films), against a bar of 10% and 69% for predicting no change", "least_change_taken_as_resolved": "17%"}}, "failed": {"Tauc gap, between like materials": "an error in a change of 29%, against a bar of 9% and 24% for predicting no change"}}, "atoms_in_the_cell": {"P": 8, "Sb": 30, "Te": 62}, "density_g_per_cm3": 5.738, "youngs_modulus_gpa": 24.591, "mean_coordination": 2.7, "mean_bond_length_angstrom": 2.841, "formation_energy_ev_per_atom": 0.046, "refractive_index": 4.761, "tauc_gap_ev": 0.577, "bulk_modulus_gpa": 20.478, "shear_modulus_gpa": 9.459, "hse06_gap_between_levels_at_gamma_ev": 0.286, "failures": ["It gave no response to a field. Its gap in r²SCAN is under 0.25 eV, which is too narrow for a finite field."], "structure_from_the_learned_potential": {"cubic_cell_side_angstrom": 14.947, "positions_angstrom": {"P": [[5.005, 12.186, 5.426], [3.303, 10.787, 13.229], [0.396, 2.763, 6.071], [1.192, 11.442, 13.128], [13.933, 6.007, 6.104], [1.226, 1.442, 7.694], [14.747, 4.408, 7.433], [0.375, 10.759, 11.226]], "Sb": [[8.511, 5.469, 10.957], [4.61, 8.429, 1.267], [7.201, 12.913, 14.851], [12.597, 1.738, 12.548], [11.839, 5.352, 8.233], [6.518, 5.093, 3.499], [8.3, 9.847, 2.824], [8.549, 2.122, 5.007], [12.957, 13.215, 1.29], [2.38, 2.387, 11.17], [8.576, 1.892, 13.216], [3.223, 12.5, 3.573], [2.078, 9.199, 10.018], [10.226, 9.985, 14.392], [5.816, 8.496, 11.604], [1.333, 14.064, 13.034], [5.475, 14.278, 11.505], [7.375, 9.7, 7.14], [14.799, 12.765, 9.526], [2.921, 0.546, 5.945], [11.852, 14.898, 4.754], [14.692, 5.262, 11.75], [2.122, 5.5, 7.716], [13.099, 8.797, 2.815], [7.598, 13.996, 7.075], [11.847, 1.154, 8.682], [4.835, 1.977, 14.826], [13.069, 9.381, 11.18], [10.365, 6.184, 4.49], [1.073, 0.932, 2.359]], "Te": [[14.009, 14.737, 7.26], [6.896, 1.156, 8.881], [1.91, 9.299, 1.141], [9.275, 3.869, 2.883], [5.506, 2.216, 12.076], [2.439, 3.988, 5.227], [1.016, 13.73, 4.909], [1.336, 10.128, 3.699], [5.565, 5.381, 10.65], [14.892, 7.208, 9.503], [4.87, 14.758, 2.727], [4.291, 13.544, 7.485], [11.617, 3.012, 6.563], [6.4, 4.425, 6.238], [5.604, 10.826, 2.39], [10.495, 13.943, 7.394], [10.308, 8.478, 8.401], [14.72, 6.5, 2.111], [8.375, 4.856, 13.807], [1.509, 2.483, 14.763], [2.941, 4.947, 1.585], [7.54, 11.863, 8.969], [8.25, 13.814, 12.371], [12.384, 11.141, 8.83], [11.546, 4.928, 11.164], [8.739, 8.308, 11.237], [7.688, 7.528, 4.545], [1.523, 11.186, 7.745], [12.663, 12.316, 3.956], [9.063, 5.986, 7.764], [14.089, 9.705, 6.863], [0.925, 13.338, 1.138], [13.332, 10.374, 0.448], [4.317, 13.853, 14.091], [7.303, 10.112, 13.993], [2.745, 8.293, 12.872], [11.505, 6.338, 13.845], [8.67, 11.335, 5.221], [9.152, 2.365, 9.945], [11.048, 11.286, 12.065], [9.823, 12.223, 1.14], [2.548, 5.139, 12.171], [5.124, 7.557, 8.98], [2.378, 14.289, 10.312], [5.428, 4.89, 0.101], [3.404, 2.99, 8.569], [7.392, 1.234, 0.793], [3.956, 6.798, 3.524], [10.701, 7.468, 1.926], [13.328, 4.872, 3.893], [4.63, 9.844, 6.216], [10.84, 1.261, 14.754], [11.449, 8.768, 5.753], [13.418, 13.956, 12.54], [13.211, 1.303, 2.345], [5.734, 1.934, 4.571], [9.324, 14.793, 3.462], [14.023, 7.558, 13.579], [0.864, 7.614, 5.51], [14.626, 2.645, 10.223], [13.912, 3.572, 14.35], [4.494, 11.151, 10.987]]}}, "structure_relaxed_by_dft": {"cubic_cell_side_angstrom": 15.064, "positions_angstrom": {"P": [[5.052, 12.337, 5.452], [3.208, 10.772, 13.306], [0.551, 2.882, 6.049], [1.115, 11.443, 13.211], [13.961, 6.012, 6.129], [1.333, 1.556, 7.714], [14.897, 4.455, 7.42], [0.346, 10.842, 11.253]], "Sb": [[8.608, 5.611, 11.069], [4.686, 8.43, 1.203], [7.325, 13.145, 15.026], [12.717, 1.821, 12.638], [12.119, 5.403, 8.341], [6.44, 5.096, 3.539], [8.359, 9.869, 2.988], [8.607, 2.151, 4.994], [13.037, 13.168, 1.39], [2.411, 2.338, 11.291], [8.548, 2.036, 13.276], [3.242, 12.54, 3.54], [2.111, 9.322, 10.034], [10.232, 10.013, 14.414], [5.84, 8.672, 11.699], [1.385, 14.062, 13.185], [5.608, 14.533, 11.538], [7.473, 9.833, 7.23], [14.855, 12.924, 9.627], [2.979, 0.556, 5.938], [11.999, 0.019, 4.789], [14.806, 5.295, 11.798], [2.083, 5.7, 7.769], [13.168, 8.817, 2.858], [7.724, 14.136, 7.249], [12.063, 1.245, 8.712], [4.779, 1.687, 0.0], [13.119, 9.451, 11.207], [10.357, 6.203, 4.419], [0.976, 0.828, 2.458]], "Te": [[14.144, 14.956, 7.309], [6.977, 1.241, 9.001], [2.009, 9.372, 1.126], [9.286, 3.899, 2.859], [5.437, 2.291, 12.293], [2.641, 4.098, 5.362], [1.086, 13.764, 4.96], [1.582, 10.121, 3.745], [5.752, 5.255, 10.373], [15.032, 7.246, 9.574], [5.095, 14.839, 2.727], [4.367, 13.716, 7.507], [11.702, 3.113, 6.616], [6.361, 4.467, 6.293], [5.684, 10.799, 2.417], [10.614, 14.121, 7.525], [10.467, 8.53, 8.381], [14.769, 6.534, 2.083], [8.419, 5.009, 13.906], [1.436, 2.528, 15.014], [2.797, 4.937, 1.605], [7.603, 11.989, 9.096], [8.296, 14.058, 12.455], [12.427, 11.172, 8.774], [11.635, 4.989, 11.326], [8.779, 8.452, 11.237], [7.685, 7.539, 4.67], [1.477, 11.412, 7.814], [12.777, 12.438, 4.12], [9.344, 5.956, 7.878], [14.231, 9.833, 6.917], [0.914, 13.343, 1.177], [13.39, 10.386, 0.481], [4.456, 13.793, 14.09], [7.363, 10.381, 13.913], [2.752, 8.286, 12.851], [11.533, 6.298, 13.966], [8.808, 11.434, 5.316], [9.231, 2.412, 10.143], [11.305, 11.423, 12.219], [9.922, 12.195, 1.147], [2.495, 5.062, 12.389], [5.141, 7.605, 9.073], [2.281, 14.328, 10.421], [5.231, 4.691, 0.17], [3.402, 3.047, 8.709], [7.434, 1.233, 0.843], [3.963, 6.86, 3.477], [10.77, 7.573, 1.94], [13.409, 4.909, 3.894], [4.721, 10.045, 6.371], [10.843, 1.319, 14.751], [11.677, 8.702, 5.769], [13.552, 14.176, 12.82], [13.245, 1.255, 2.33], [5.77, 2.045, 4.527], [9.448, 14.936, 3.473], [14.004, 7.622, 13.636], [0.827, 7.537, 5.591], [14.768, 2.696, 10.298], [13.999, 3.651, 14.493], [4.366, 11.223, 11.055]]}}, "run_times": ["melt and quench on a learned NEP in LAMMPS, and an anneal on PET-MAD-S 1.6, 6 runs (100 atoms): 720 to 1,008 s each on 4 vCPUs (Intel Xeon).", "r²SCAN+rVV10 relaxation in VASP, 5 runs (100 atoms): 913 to 2,842 s each on 16 vCPUs (AMD EPYC).", "a step, with no result, 3 runs: 105 to 149 s each on 16 vCPUs (AMD EPYC, Intel Xeon).", "r²SCAN+rVV10 elastic constants in VASP, 5 runs (100 atoms): 1,403 to 2,085 s each on 16 vCPUs (AMD EPYC, Intel Xeon).", "HSE06 levels in VASP, 3 runs (100 atoms): 185 to 191 s each on 16 vCPUs (Intel Xeon).", "r²SCAN optical spectrum in VASP, 3 runs (100 atoms): 871 to 1,094 s each on 16 vCPUs (AMD EPYC)."]}